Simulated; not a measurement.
{"series": "Cs through openings in monolayer 1T-HfSe₂", "what_changes": "the opening", "about": "These values are gathered from the members' own records, and the series may have further members that aren't given here. A pair of members is compared in the methods that have both. The methods disagree on it if two put it in opposite orders, each by more than any stated margin, and it's otherwise too close to tell if one is within that margin. Signs are counted likewise. A percentage is null where the mean size is within the margin. Agreement between methods doesn't show that they're right.", "quantities": [{"quantity": "the barrier for one neutral atom to pass through, from where it lands on the upper face (0 where it falls into the opening; a low one can hide a deep trap, as it leaves out the energy to get away), in eV", "methods_and_checks": ["Plane-wave PAW DFT in our DFT code, on a neutral, free-standing sheet. r²SCAN+rVV10 (in TaS₂ and NbS₂, rev-vdW-DF2) relaxed the minima and paths, which the learned potential PET-MAD-S 1.6 proposed, and the other functionals are single points at its structures. The barriers are unchecked, as we found no measured one for a metal's passage through a known opening. Against related measurements, mostly on supported sheets or bulk crystals, r²SCAN+rVV10 missed two of our marks. Taking a top under the free atom's energy plus 0.3 eV as passable, it gave 4 of 5 reported outcomes (3 of them inferred with DFT's help), but not the only one that was blocked, Au at bilayer silica. For K on graphene it gave a binding 46% (0.46 eV) stronger, and a height just over 7% lower, than those on graphite, against marks of 25% and 7%. It met our marks on 6 bond lengths in graphene's holes (1.2% off on average; 4 are EXAFS fits of N-doped carbon powders) and on adatoms' sites and magnetism (5 of 6 right, but not Co's site). The search can miss a lower path or minimum. A second one, with other random starts and twice the effort, moved 5 of 58 random cases' barriers by over 0.1 eV: one down by 0.4 eV (53%), and four up by 8 to 14%. Another learned potential led DFT to a barrier over 0.1 eV lower in 2 of 27 (by 4 to 5%), and to such a deeper minimum in 1 of 28 (by 7% of its binding). Cells about twice as large moved 10 barriers by 0.05 eV on average (1.5% of their mean, but 45% of the smallest), and their binding energies by up to 7%, though the cases that depend most on the k-mesh weren't among them. In 4 cases VASP, on the same structures, differed by up to 0.02 eV in the barrier (at most 8%) and up to 0.13 eV in the binding energy (29% of that one)."], "members": [{"member": "no defect", "note": "The finer k-mesh moved r²SCAN+rVV10's barrier from 7.06 to 7.83 eV, so it probably depends on the cell's size too. On that mesh the guest leaves a band partly filled, which at this coverage costs an energy that a lone atom wouldn't pay.", "r²SCAN+rVV10": 7.83, "HSE06+rVV10": 7.7, "rev-vdW-DF2": 6.97, "RPBE": 7.08}, {"member": "one Se vacancy in the upper face", "note": "The finer k-mesh moved r²SCAN+rVV10's barrier from 5.49 to 5.85 eV, so it probably depends on the cell's size too. On that mesh the guest leaves a band partly filled, which at this coverage costs an energy that a lone atom wouldn't pay.", "r²SCAN+rVV10": 5.85, "HSE06+rVV10": 5.56, "rev-vdW-DF2": 5.36, "RPBE": 5.7}, {"member": "two Se vacancies, one in each face and as close as they can be", "r²SCAN+rVV10": 3.13, "HSE06+rVV10": 3.0, "rev-vdW-DF2": 2.78, "RPBE": 3.23}], "agreement": {"margin": 0.1, "all methods": {"on_each_member's_sign": {"agree": 3, "disagree": 0}, "on_each_pair's_order": {"agree": 3, "disagree": 0}}, "HSE06+rVV10 against r²SCAN+rVV10": {"on_each_member's_sign": {"agree": 3, "disagree": 0}, "on_each_pair's_order": {"agree": 3, "disagree": 0}, "mean_difference": -0.183, "mean_absolute_difference_as_percent_of_the_mean_size": 3.3, "mean_absolute_difference_in_changes_between_members_as_percent_of_their_mean_size": 3.4}, "rev-vdW-DF2 against r²SCAN+rVV10": {"on_each_member's_sign": {"agree": 3, "disagree": 0}, "on_each_pair's_order": {"agree": 3, "disagree": 0}, "mean_difference": -0.567, "mean_absolute_difference_as_percent_of_the_mean_size": 10.1, "mean_absolute_difference_in_changes_between_members_as_percent_of_their_mean_size": 10.9}, "RPBE against r²SCAN+rVV10": {"on_each_member's_sign": {"agree": 3, "disagree": 0}, "on_each_pair's_order": {"agree": 3, "disagree": 0}, "mean_difference": -0.267, "mean_absolute_difference_as_percent_of_the_mean_size": 5.9, "mean_absolute_difference_in_changes_between_members_as_percent_of_their_mean_size": 18.1}}}, {"quantity": "the atom's binding energy in the deepest minimum that was found at the opening with the sheet's atoms in their places, from the free atom (positive where it binds), in eV", "methods_and_checks": ["Plane-wave PAW DFT in our DFT code, on a neutral, free-standing sheet. r²SCAN+rVV10 (in TaS₂ and NbS₂, rev-vdW-DF2) relaxed the minima and paths, which the learned potential PET-MAD-S 1.6 proposed, and the other functionals are single points at its structures. The barriers are unchecked, as we found no measured one for a metal's passage through a known opening. Against related measurements, mostly on supported sheets or bulk crystals, r²SCAN+rVV10 missed two of our marks. Taking a top under the free atom's energy plus 0.3 eV as passable, it gave 4 of 5 reported outcomes (3 of them inferred with DFT's help), but not the only one that was blocked, Au at bilayer silica. For K on graphene it gave a binding 46% (0.46 eV) stronger, and a height just over 7% lower, than those on graphite, against marks of 25% and 7%. It met our marks on 6 bond lengths in graphene's holes (1.2% off on average; 4 are EXAFS fits of N-doped carbon powders) and on adatoms' sites and magnetism (5 of 6 right, but not Co's site). The search can miss a lower path or minimum. A second one, with other random starts and twice the effort, moved 5 of 58 random cases' barriers by over 0.1 eV: one down by 0.4 eV (53%), and four up by 8 to 14%. Another learned potential led DFT to a barrier over 0.1 eV lower in 2 of 27 (by 4 to 5%), and to such a deeper minimum in 1 of 28 (by 7% of its binding). Cells about twice as large moved 10 barriers by 0.05 eV on average (1.5% of their mean, but 45% of the smallest), and their binding energies by up to 7%, though the cases that depend most on the k-mesh weren't among them. In 4 cases VASP, on the same structures, differed by up to 0.02 eV in the barrier (at most 8%) and up to 0.13 eV in the binding energy (29% of that one)."], "members": [{"member": "no defect", "note": "The finer k-mesh moved r²SCAN+rVV10's barrier from 7.06 to 7.83 eV, so it probably depends on the cell's size too. On that mesh the guest leaves a band partly filled, which at this coverage costs an energy that a lone atom wouldn't pay.", "r²SCAN+rVV10": 2.88, "HSE06+rVV10": 2.8, "rev-vdW-DF2": 2.7, "RPBE": 2.32}, {"member": "one Se vacancy in the upper face", "note": "The finer k-mesh moved r²SCAN+rVV10's barrier from 5.49 to 5.85 eV, so it probably depends on the cell's size too. On that mesh the guest leaves a band partly filled, which at this coverage costs an energy that a lone atom wouldn't pay.", "r²SCAN+rVV10": 2.68, "HSE06+rVV10": 2.58, "rev-vdW-DF2": 2.52, "RPBE": 2.08}, {"member": "two Se vacancies, one in each face and as close as they can be", "r²SCAN+rVV10": 2.76, "HSE06+rVV10": 2.73, "rev-vdW-DF2": 2.48, "RPBE": 2.13}], "agreement": {"margin": 0.1, "all methods": {"on_each_member's_sign": {"agree": 3, "disagree": 0}, "on_each_pair's_order": {"agree": 1, "disagree": 0, "too_close_to_tell": 2}}, "HSE06+rVV10 against r²SCAN+rVV10": {"on_each_member's_sign": {"agree": 3, "disagree": 0}, "on_each_pair's_order": {"agree": 1, "disagree": 0, "too_close_to_tell": 2}, "mean_difference": -0.07, "mean_absolute_difference_as_percent_of_the_mean_size": 2.5, "mean_absolute_difference_in_changes_between_members_as_percent_of_their_mean_size": 35.0}, "rev-vdW-DF2 against r²SCAN+rVV10": {"on_each_member's_sign": {"agree": 3, "disagree": 0}, "on_each_pair's_order": {"agree": 2, "disagree": 0, "too_close_to_tell": 1}, "mean_difference": -0.207, "mean_absolute_difference_as_percent_of_the_mean_size": 7.5, "mean_absolute_difference_in_changes_between_members_as_percent_of_their_mean_size": 60.0}, "RPBE against r²SCAN+rVV10": {"on_each_member's_sign": {"agree": 3, "disagree": 0}, "on_each_pair's_order": {"agree": 2, "disagree": 0, "too_close_to_tell": 1}, "mean_difference": -0.597, "mean_absolute_difference_as_percent_of_the_mean_size": 21.5, "mean_absolute_difference_in_changes_between_members_as_percent_of_their_mean_size": 35.0}}}]}